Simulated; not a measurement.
{"formula": "Be2PN3", "space_group": "Cmc2_1", "property": "Seebeck coefficient against doping and temperature", "of": {"carriers": "electrons"}, "method": {"name": "Boltzmann equation at a constant relaxation time, on HSE06's bands with spin–orbit coupling, as our own script fitted them to its levels and r²SCAN's", "program": "The DFT code and BoltzTraP2 26.3.1"}, "notes": ["BoltzTraP2 interpolated the bands from 240 k-points that symmetry leaves distinct, and misses further points near the edges by about 1 meV.", "Each mass is that of one parabolic band with as many electrons and the same conductivity or Seebeck coefficient.", "The values without an axis are for grains of all orientations side by side.", "While one sign of carrier conducts, the coefficient depends on how the relaxation time changes with energy, and not on its length. The second set of values has scattering in proportion to the density of states, which in doped crystals missed measurements by more, nearly always falling short, and sometimes had the wrong sign.", "Doping only moves the Fermi level in the static crystal's bands, which is crude at 10²¹ per cm³. Phonon drag and polarons are left out, and whether the crystal can be so doped or so heated isn't calculated.", "The remaining notes are on the crystal's structure and ground state.", "The gap in r²SCAN is typically 20 to 30% too narrow, by our tests."], "caution": "Some of these results are doubtful; see the notes after them.", "structure": {"cell": {"a": 8.428, "b": 4.873, "c": 4.564}, "sites": [["Be", "8b", 0.1714, 0.1613, 0], ["P", "4a", 0, 0.3236, 0.484], ["N", "4a", 0, 0.3509, 0.8554], ["N", "8b", 0.16, 0.1733, 0.3794]], "relaxed_in": "r²SCAN", "starting_structure": "a calculated one, made by putting other elements into a structure from the Materials Project or the Crystallography Open Database and relaxing it with the learned potential PET-OMat"}, "values": {"net_doping_per_cm3": [1e+18, 1e+19, 1e+20, 1e+21], "seebeck_coefficient_microvolt_per_K": {"300 K": [-418, -226, -76, -55], "600 K": [-520, -324, -160, -102], "900 K": [-612, -416, -242, -138]}, "seebeck_coefficient_with_scattering_by_density_of_states_microvolt_per_K": {"300 K": [-369, -182, -48, -11], "600 K": [-456, -262, -87, -11], "900 K": [-510, -313, -128, -23]}, "seebeck_coefficient_by_axis_microvolt_per_K": {"a": {"300 K": [-417, -225, -76, -55], "600 K": [-518, -323, -158, -98], "900 K": [-608, -412, -238, -132]}, "b": {"300 K": [-419, -227, -78, -48], "600 K": [-520, -325, -159, -91], "900 K": [-608, -412, -236, -128]}, "c": {"300 K": [-417, -225, -76, -60], "600 K": [-520, -325, -161, -110], "900 K": [-616, -421, -249, -147]}}, "conductivity_over_relaxation_time_1e18_per_ohm_m_s": {"300 K": [0.052, 0.52, 5.0, 46], "600 K": [0.051, 0.51, 5.0, 45], "900 K": [0.049, 0.49, 4.8, 44]}, "conductivity_over_relaxation_time_by_axis_1e18_per_ohm_m_s": {"a": {"300 K": [0.05, 0.5, 4.8, 43], "600 K": [0.049, 0.48, 4.7, 42], "900 K": [0.046, 0.46, 4.5, 40]}, "b": {"300 K": [0.036, 0.36, 3.5, 32], "600 K": [0.035, 0.35, 3.5, 30], "900 K": [0.034, 0.34, 3.3, 28]}, "c": {"300 K": [0.07, 0.7, 6.8, 64], "600 K": [0.069, 0.68, 6.7, 64], "900 K": [0.067, 0.67, 6.6, 63]}}, "fermi_level_above_the_conduction_band_bottom_eV": {"300 K": [-0.06, 0.01, 0.13, 0.4], "600 K": [-0.18, -0.05, 0.11, 0.38], "900 K": [-0.32, -0.14, 0.06, 0.35]}, "conductivity_mass_in_electron_masses": {"300 K": [0.54, 0.54, 0.56, 0.61], "600 K": [0.55, 0.56, 0.57, 0.62], "900 K": [0.58, 0.58, 0.59, 0.65]}, "seebeck_mass_in_electron_masses": {"300 K": [0.55, 0.55, 0.57, 1.9], "600 K": [0.61, 0.62, 0.72, 1.8], "900 K": [0.83, 0.85, 0.99, 1.8]}, "highest_power_factor_over_relaxation_time_1e10_W_per_m_K2_s": {"300 K": 14, "600 K": 47, "900 K": 84}, "doping_at_that_power_factor_per_cm3": {"300 K": 1e+21, "600 K": 1e+21, "900 K": 1e+21}, "seebeck_coefficient_at_that_power_factor_microvolt_per_K": {"300 K": -55, "600 K": -102, "900 K": -138}, "with_a_coefficient_of_at_least_100_microvolt_per_K": {"highest_power_factor_over_relaxation_time_1e10_W_per_m_K2_s": {"300 K": 3.2}, "doping_at_that_power_factor_per_cm3": {"300 K": 4e+19}, "seebeck_coefficient_at_that_power_factor_microvolt_per_K": {"300 K": -130}}, "gap_of_these_bands_eV": 6.33}, "ground_state": {"method": "r²SCAN", "program": "dft", "energy_above_hull_meV_per_atom": 0, "magnetic_order": "none"}, "notes_on_the_results": {"notes": ["The bands are r²SCAN's, corrected by a fit to HSE06's own levels at 67 k-points. Near the edges the fit misses a point that is left out of it by about 1 meV, on average.", "The bands have a gap of 6.33 eV, against a gap of 5.54 eV in r²SCAN with spin–orbit coupling.", "Within 0.3 eV of their bottom, the conduction bands have minima at Γ (one valley), at a point near k = (0.99, 0.3, 0.31) (4 valleys, 0.28 eV higher) and at Γ (one valley, 0.28 eV higher). Here k is in the reciprocal axes of the conventional cell. Valleys with a barrier of under 15 meV between them count as one.", "The highest power factor is sought among the dopings of 10¹⁷ to 10²¹ per cm³ that give the coefficient the carriers' own sign, and leave the Fermi level within 0.5 eV of the gap. At 300, 600 and 900 K it is still rising at one of those limits. At 300 K its coefficient is under 100 μV/K in size, so the carriers' own conduction of heat would leave a poor thermoelectric."], "on_the_method": {"known_error": "In our only tests with gaps over 1 eV in r²SCAN, on three oxides and TiCoSb, whose gaps reach 2.2 eV, it fell short of all 14 measured coefficients, typically by a third."}}, "run_times": {"this_property": ["r²SCAN+SOC single point with band energies, 4 runs (12 atoms, 90 k-points): from 9 s (bands at 27 k-points) to 19 s (bands at 161 k-points) on 16 vCPUs (AMD EPYC), summing to 54 s.", "r²SCAN+SOC single point with band energies (12 atoms, 90 k-points, bands at 4 k-points): 13 s on 4 vCPUs (AMD EPYC).", "Gaussian-process model of a hybrid's correction to the bands, 3 runs: 2 to 3 s each on 4 vCPUs (Intel Xeon), summing to 7 s.", "HSE06+SOC single point with band energies, 2 runs (12 atoms, 64 k-points, light settings): 57 s (bands at 28 k-points) and 72 s (bands at 20 k-points) on 16 vCPUs (AMD EPYC).", "BoltzTraP2, band interpolation and Boltzmann transport (12 atoms, 14 bands, 240 irreducible k-points): 11 s on 4 vCPUs (AMD EPYC).", "BoltzTraP2, band interpolation and search for valleys (12 atoms, 14 bands, 240 irreducible k-points): 5 s on 4 vCPUs (AMD EPYC).", "Together these used 51 vCPU-minutes."]}}